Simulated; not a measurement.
{"series": "The ions of RuFX, in the gas", "what_changes": "the ligand X", "about": "These values are gathered from the members' own records, and the series may have further members that aren't given here. A pair of members is compared in the methods that have both. The methods disagree on it if two put it in opposite orders, each by more than any stated margin, and it's otherwise too close to tell if one is within that margin. Signs are counted likewise. A percentage is null where the mean size is within the margin. Agreement between methods doesn't show that they're right.", "quantities": [{"quantity": "the vertical ionisation energy, in eV", "methods_and_checks": ["Single points in PySCF, in a triple-zeta basis with diffuse functions (quadruple zeta for CCSD(T)), on ωB97X-D3(BJ) structures, with a shared spin–orbit shift and, unless the value is vertical, zero-point energy. A member may never have been made. The check that follows covers only the members that are marked as within it. On 24 measured vertical ionisation energies of transition metals' compounds (d⁰ and d¹⁰ halides and oxides, metallocenes and two carbonyls), ωB97M-V is off by a mean of 0.22 eV (2.3%), which passes the limit of 5% that was set beforehand, as do its trends."], "members": [{"member": "RuHF (X = H)", "note": "In the reference determinant of B2GP-PLYP-D3(BJ), RuHF⁺ at the neutral's structure is a mixture of spins (⟨S²⟩ is 4.13, against 3.75 for a pure quartet), which makes B2GP-PLYP-D3(BJ) less sure. The triplet of RuHF lies too close to its quintet to be sure of its spin.", "ωB97M-V": 9.84, "PBE0-D3(BJ)": 9.91, "r²SCAN-D4": 9.85, "B2GP-PLYP-D3(BJ)": 10.04, "CCSD(T)": 10.03}, {"member": "RuMeF (X = Me)", "note": "In the reference determinant of CCSD(T), RuMeF⁺ at the neutral's structure is a mixture of spins (⟨S²⟩ is 4.14, against 3.75 for a pure quartet), which makes CCSD(T) and B2GP-PLYP-D3(BJ) less sure.", "ωB97M-V": 9.25, "PBE0-D3(BJ)": 9.29, "r²SCAN-D4": 9.18, "B2GP-PLYP-D3(BJ)": 9.47, "CCSD(T)": 9.48}, {"member": "RuF2 (X = F)", "ωB97M-V": 10.5, "PBE0-D3(BJ)": 10.53, "r²SCAN-D4": 10.35, "B2GP-PLYP-D3(BJ)": 10.59, "CCSD(T)": 10.67}, {"member": "RuFCl (X = Cl)", "ωB97M-V": 10.58, "PBE0-D3(BJ)": 10.29, "r²SCAN-D4": 10.04, "B2GP-PLYP-D3(BJ)": 10.35, "CCSD(T)": 10.31}, {"member": "RuF(NH2) (X = NH2, amido)", "note": "In ωB97M-V, RuF(NH2)⁺ at the neutral's structure is a mixture of spins (⟨S²⟩ is 4.27, against 3.75 for a pure quartet), and no energy is corrected for that.", "ωB97M-V": 8.87, "PBE0-D3(BJ)": 8.81, "r²SCAN-D4": 8.66, "B2GP-PLYP-D3(BJ)": 8.99, "CCSD(T)": 8.89}, {"member": "RuF(OH) (X = OH, hydroxo)", "ωB97M-V": 9.77, "PBE0-D3(BJ)": 9.77, "r²SCAN-D4": 9.6, "B2GP-PLYP-D3(BJ)": 9.82, "CCSD(T)": 9.92}], "agreement": {"margin": 0.05, "all methods": {"on_each_member's_sign": {"agree": 6, "disagree": 0}, "on_each_pair's_order": {"agree": 14, "disagree": 1}}, "PBE0-D3(BJ) against ωB97M-V": {"on_each_member's_sign": {"agree": 6, "disagree": 0}, "on_each_pair's_order": {"agree": 14, "disagree": 1}, "mean_difference": -0.035, "mean_absolute_difference_as_percent_of_the_mean_size": 0.8, "mean_absolute_difference_in_changes_between_members_as_percent_of_their_mean_size": 17.2}, "r²SCAN-D4 against ωB97M-V": {"on_each_member's_sign": {"agree": 6, "disagree": 0}, "on_each_pair's_order": {"agree": 14, "disagree": 1}, "mean_difference": -0.188, "mean_absolute_difference_as_percent_of_the_mean_size": 2.0, "mean_absolute_difference_in_changes_between_members_as_percent_of_their_mean_size": 25.8}, "B2GP-PLYP-D3(BJ) against ωB97M-V": {"on_each_member's_sign": {"agree": 6, "disagree": 0}, "on_each_pair's_order": {"agree": 14, "disagree": 1}, "mean_difference": 0.075, "mean_absolute_difference_as_percent_of_the_mean_size": 1.5, "mean_absolute_difference_in_changes_between_members_as_percent_of_their_mean_size": 22.1}, "CCSD(T) against ωB97M-V": {"on_each_member's_sign": {"agree": 6, "disagree": 0}, "on_each_pair's_order": {"agree": 14, "disagree": 1}, "mean_difference": 0.0817, "mean_absolute_difference_as_percent_of_the_mean_size": 1.8, "mean_absolute_difference_in_changes_between_members_as_percent_of_their_mean_size": 24.5}}}, {"quantity": "the adiabatic ionisation energy, in eV", "methods_and_checks": ["Single points in PySCF, in a triple-zeta basis with diffuse functions (quadruple zeta for CCSD(T)), on ωB97X-D3(BJ) structures, with a shared spin–orbit shift and, unless the value is vertical, zero-point energy. A member may never have been made. Each ion has the lowest form that any start reached. Other isomers weren't searched for, and may lie lower. The check that follows covers only the members that are marked as within it. On 23 measured adiabatic ionisation energies of transition metals' compounds (small oxides, carbonyls, Cp compounds and three monofluorides), ωB97M-V is off by a mean of 0.22 eV (2.9%), which passes the limit of 5% that was set beforehand, as do its trends."], "members": [{"member": "RuHF (X = H)", "note": "The triplet of RuHF lies too close to its quintet to be sure of its spin.", "ωB97M-V": 8.9, "PBE0-D3(BJ)": 8.91, "r²SCAN-D4": 8.82, "B2GP-PLYP-D3(BJ)": 8.94, "CCSD(T)": 8.98}, {"member": "RuMeF (X = Me)", "ωB97M-V": 8.41, "PBE0-D3(BJ)": 8.39, "r²SCAN-D4": 8.25, "B2GP-PLYP-D3(BJ)": 8.5, "CCSD(T)": 8.54}, {"member": "RuF2 (X = F)", "ωB97M-V": 10.29, "PBE0-D3(BJ)": 10.31, "r²SCAN-D4": 10.21, "B2GP-PLYP-D3(BJ)": 10.4, "CCSD(T)": 10.49}, {"member": "RuFCl (X = Cl)", "ωB97M-V": 10.1, "PBE0-D3(BJ)": 10.01, "r²SCAN-D4": 9.8, "B2GP-PLYP-D3(BJ)": 10.06, "CCSD(T)": 10.16}, {"member": "RuF(NH2) (X = NH2, amido)", "note": "In the reference determinant of B2GP-PLYP-D3(BJ), RuF(NH2)⁺ is a mixture of spins (⟨S²⟩ is 4.07, against 3.75 for a pure quartet), which makes B2GP-PLYP-D3(BJ) less sure.", "ωB97M-V": 8.71, "PBE0-D3(BJ)": 8.62, "r²SCAN-D4": 8.46, "B2GP-PLYP-D3(BJ)": 8.88, "CCSD(T)": 8.68}, {"member": "RuF(OH) (X = OH, hydroxo)", "note": "The doublet of RuF(OH)⁺ lies too close to its quartet to be sure of its spin.", "ωB97M-V": 9.46, "PBE0-D3(BJ)": 9.42, "r²SCAN-D4": 9.24, "B2GP-PLYP-D3(BJ)": 9.48, "CCSD(T)": 9.56}], "agreement": {"margin": 0.05, "all methods": {"on_each_member's_sign": {"agree": 6, "disagree": 0}, "on_each_pair's_order": {"agree": 15, "disagree": 0}}, "PBE0-D3(BJ) against ωB97M-V": {"on_each_member's_sign": {"agree": 6, "disagree": 0}, "on_each_pair's_order": {"agree": 15, "disagree": 0}, "mean_difference": -0.035, "mean_absolute_difference_as_percent_of_the_mean_size": 0.5, "mean_absolute_difference_in_changes_between_members_as_percent_of_their_mean_size": 6.2}, "r²SCAN-D4 against ωB97M-V": {"on_each_member's_sign": {"agree": 6, "disagree": 0}, "on_each_pair's_order": {"agree": 15, "disagree": 0}, "mean_difference": -0.182, "mean_absolute_difference_as_percent_of_the_mean_size": 2.0, "mean_absolute_difference_in_changes_between_members_as_percent_of_their_mean_size": 11.8}, "B2GP-PLYP-D3(BJ) against ωB97M-V": {"on_each_member's_sign": {"agree": 6, "disagree": 0}, "on_each_pair's_order": {"agree": 15, "disagree": 0}, "mean_difference": 0.065, "mean_absolute_difference_as_percent_of_the_mean_size": 0.8, "mean_absolute_difference_in_changes_between_members_as_percent_of_their_mean_size": 9.7}, "CCSD(T) against ωB97M-V": {"on_each_member's_sign": {"agree": 6, "disagree": 0}, "on_each_pair's_order": {"agree": 15, "disagree": 0}, "mean_difference": 0.09, "mean_absolute_difference_as_percent_of_the_mean_size": 1.1, "mean_absolute_difference_in_changes_between_members_as_percent_of_their_mean_size": 9.8}}}, {"quantity": "the adiabatic electron affinity, in eV", "methods_and_checks": ["Single points in PySCF, in a triple-zeta basis with diffuse functions (quadruple zeta for CCSD(T)), on ωB97X-D3(BJ) structures, with a shared spin–orbit shift and, unless the value is vertical, zero-point energy. A member may never have been made. Each ion has the lowest form that any start reached. Other isomers weren't searched for, and may lie lower. The check that follows covers only the members that are marked as within it. On 36 measured adiabatic electron affinities of transition metals' compounds (mostly oxides and carbonyls, with only two halides), ωB97M-V is off by a mean of 0.20 eV (9.8%), which passes the limit of 12% that was set beforehand, as do its trends."], "members": [{"member": "RuHF (X = H)", "note": "The triplet of RuHF lies too close to its quintet to be sure of its spin.", "ωB97M-V": 1.96, "PBE0-D3(BJ)": 1.75, "r²SCAN-D4": 1.78, "B2GP-PLYP-D3(BJ)": 1.92, "CCSD(T)": 1.91}, {"member": "RuMeF (X = Me)", "note": "RuMeF⁻ keeps 1 imaginary mode, of up to 73i cm⁻¹, which pushing the atoms that way didn't remove.", "ωB97M-V": 1.86, "PBE0-D3(BJ)": 1.63, "r²SCAN-D4": 1.67, "B2GP-PLYP-D3(BJ)": 1.84, "CCSD(T)": 1.84}, {"member": "RuF2 (X = F)", "ωB97M-V": 2.02, "PBE0-D3(BJ)": 1.82, "r²SCAN-D4": 1.88, "B2GP-PLYP-D3(BJ)": 2.0, "CCSD(T)": 2.01}, {"member": "RuFCl (X = Cl)", "ωB97M-V": 2.36, "PBE0-D3(BJ)": 2.14, "r²SCAN-D4": 2.16, "B2GP-PLYP-D3(BJ)": 2.33, "CCSD(T)": 2.32}, {"member": "RuF(NH2) (X = NH2, amido)", "ωB97M-V": 1.61, "PBE0-D3(BJ)": 1.41, "r²SCAN-D4": 1.47, "B2GP-PLYP-D3(BJ)": 1.61, "CCSD(T)": 1.65}, {"member": "RuF(OH) (X = OH, hydroxo)", "note": "In r²SCAN-D4, RuF(OH)⁻ slid away from the electronic state that it started in.", "ωB97M-V": 1.78, "PBE0-D3(BJ)": 1.59, "r²SCAN-D4": 1.66, "B2GP-PLYP-D3(BJ)": 1.77, "CCSD(T)": 1.81}], "agreement": {"margin": 0.05, "all methods": {"on_each_member's_sign": {"agree": 6, "disagree": 0}, "on_each_pair's_order": {"agree": 14, "disagree": 0, "too_close_to_tell": 1}}, "PBE0-D3(BJ) against ωB97M-V": {"on_each_member's_sign": {"agree": 6, "disagree": 0}, "on_each_pair's_order": {"agree": 14, "disagree": 0, "too_close_to_tell": 1}, "mean_difference": -0.208, "mean_absolute_difference_as_percent_of_the_mean_size": 10.8, "mean_absolute_difference_in_changes_between_members_as_percent_of_their_mean_size": 5.9}, "r²SCAN-D4 against ωB97M-V": {"on_each_member's_sign": {"agree": 6, "disagree": 0}, "on_each_pair's_order": {"agree": 14, "disagree": 0, "too_close_to_tell": 1}, "mean_difference": -0.162, "mean_absolute_difference_as_percent_of_the_mean_size": 8.4, "mean_absolute_difference_in_changes_between_members_as_percent_of_their_mean_size": 12.9}, "B2GP-PLYP-D3(BJ) against ωB97M-V": {"on_each_member's_sign": {"agree": 6, "disagree": 0}, "on_each_pair's_order": {"agree": 15, "disagree": 0}, "mean_difference": -0.02, "mean_absolute_difference_as_percent_of_the_mean_size": 1.0, "mean_absolute_difference_in_changes_between_members_as_percent_of_their_mean_size": 5.7}, "CCSD(T) against ωB97M-V": {"on_each_member's_sign": {"agree": 6, "disagree": 0}, "on_each_pair's_order": {"agree": 14, "disagree": 0, "too_close_to_tell": 1}, "mean_difference": -0.00833, "mean_absolute_difference_as_percent_of_the_mean_size": 1.6, "mean_absolute_difference_in_changes_between_members_as_percent_of_their_mean_size": 14.7}}}, {"quantity": "the peak of the total cross section for ionisation by electrons, in Å²", "methods_and_checks": ["The binary-encounter-Bethe (BEB) model, on PySCF's Hartree–Fock orbitals with its threshold moved to DFT's ionisation energy, or on G₀W₀'s levels from ωB97X-D3(BJ). Both have core potentials beyond Ne. On 1 measured peak cross section of a transition metal's compound, BEB on Hartree–Fock's levels is off by 0.30 Å² (2.0%), but that is too few to judge."], "members": [{"member": "RuHF (X = H)", "note": "The triplet of RuHF lies too close to its quintet to be sure of its spin.", "BEB on Hartree–Fock's levels": 5.95, "BEB on G₀W₀'s levels": 7.23}, {"member": "RuMeF (X = Me)", "BEB on Hartree–Fock's levels": 8.48, "BEB on G₀W₀'s levels": 10.3}, {"member": "RuF2 (X = F)", "BEB on Hartree–Fock's levels": 6.28, "BEB on G₀W₀'s levels": 7.77}, {"member": "RuFCl (X = Cl)", "BEB on Hartree–Fock's levels": 8.34, "BEB on G₀W₀'s levels": 9.85}, {"member": "RuF(NH2) (X = NH2, amido)", "BEB on Hartree–Fock's levels": 8.21, "BEB on G₀W₀'s levels": 10.0}, {"member": "RuF(OH) (X = OH, hydroxo)", "BEB on Hartree–Fock's levels": 7.29, "BEB on G₀W₀'s levels": 9.0}], "agreement": {"BEB on G₀W₀'s levels against BEB on Hartree–Fock's levels": {"on_each_member's_sign": {"agree": 6, "disagree": 0}, "on_each_pair's_order": {"agree": 14, "disagree": 1}, "mean_difference": 1.6, "mean_absolute_difference_as_percent_of_the_mean_size": 21.5, "mean_absolute_difference_in_changes_between_members_as_percent_of_their_mean_size": 19.2}}}, {"quantity": "the mean static electronic polarisability, in Å³", "methods_and_checks": ["ωB97M-V without its VV10 term, in PySCF, with all electrons in x2c-TZVPPall and diffuse functions. The polarisability is the electronic part alone, from the dipole in small static fields. The check that follows covers only the members that are marked as within it. On 16 measured polarisabilities (of hydrides, halides, three metallocenes and OsO4), ωB97M-V is off by a mean of 0.31 Å³ (3.6%), which passes the limit of 6% that was set beforehand, as do its trends."], "members": [{"member": "RuHF (X = H)", "note": "The triplet of RuHF lies too close to its quintet to be sure of its spin.", "ωB97M-V": 5.68}, {"member": "RuMeF (X = Me)", "ωB97M-V": 7.54}, {"member": "RuF2 (X = F)", "ωB97M-V": 4.79}, {"member": "RuFCl (X = Cl)", "ωB97M-V": 7.1}, {"member": "RuF(NH2) (X = NH2, amido)", "ωB97M-V": 7.04}, {"member": "RuF(OH) (X = OH, hydroxo)", "ωB97M-V": 5.82}]}]}